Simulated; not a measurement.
{"formula": "ZnNi2TeO6", "space_group": "Pnnm", "property": "band gap and magnetic moments under pressure", "method": {"name": "r²SCAN+U (U = 2.4 eV on Ni), from cells of slightly less and more volume with the shape and atoms relaxed, at 0 K", "program": "dft", "known_error": "In our tests of r²SCAN on nine mostly stiff crystals without moments, the gap's dE/d ln V was on average 1.0 eV from the measured one and its dE/dP 7 meV per GPa, though a soft crystal's error per GPa can be many times that, and those tests say nothing of a magnet's slopes."}, "notes": ["The slopes leave out spin–orbit coupling, which can change them.", "The remaining notes are on the crystal's structure and ground state.", "In our tests on oxides of divalent Mn or Ni, the gap in r²SCAN with a U was mostly too narrow, by up to 1.8 eV.", "r²SCAN+U can choose the wrong magnetic order, or give one to a crystal that really has none."], "structure": {"cell": {"a": 5.034, "b": 5.146, "c": 8.424}, "sites": [["Zn", "2a", 0, 0, 0], ["Ni", "4f", 0, 0.5, 0.3], ["Te", "2b", 0, 0, 0.5], ["O", "4g", 0.3094, 0.1757, 0], ["O", "8h", 0.2222, 0.1661, 0.3421]], "relaxed_in": "r²SCAN+U (U = 2.4 eV on Ni)", "starting_structure": "a calculated one from the Alexandria database"}, "values": {"gap_slope_with_pressure_meV_per_GPa": 20.7, "gap_slope_with_log_volume_eV": -3.43, "least_direct_gap_slope_with_log_volume_eV": -3.89, "log_moment_slope_with_log_volume": 0.07, "hydrostatic_bulk_modulus_GPa": 166}, "ground_state": {"method": "r²SCAN+U", "program": "dft", "energy_above_hull_meV_per_atom": 58, "band_gap_eV": 2.14, "band_gap_with_spin_orbit_eV": 2.14, "magnetic_order": "antiferromagnetic"}, "notes_on_the_results": {"notes": ["With 2% less and more volume (steps of 0.02 in ln V), and the shape and atoms relaxed, in the same magnetic order, the pressure changes by +3.47 and −3.16 GPa, which is a bulk modulus of 166 GPa. Each 1% of volume changes a by 0.27%, b by 0.24% and c by 0.49%.", "The r²SCAN+U gap changes by +68 meV when squeezed and by −69 meV when stretched, so dE/d ln V is −3.43 eV and dE/dP is 20.7 meV per GPa.", "The least direct gap changes by +78 meV when squeezed and by −78 meV when stretched, so its dE/d ln V is −3.89 eV and its dE/dP is 23.5 meV per GPa.", "The integral of the spin density's size, which is 0.38 μB per atom, changes by −0.14% when squeezed and by +0.14% when stretched, so d ln m/d ln V is 0.07."]}, "run_times": {"this_property": ["r²SCAN+U relaxation in a fixed cell, 6 runs (20 atoms, 180 k-points, spin-polarised): from 39 s (2 steps) to 58 s (4 steps) on 16 vCPUs (AMD EPYC), summing to 4.7 min.", "r²SCAN+U single point with band energies, 3 runs (20 atoms, 180 k-points, bands at 56 k-points, spin-polarised): 29 to 33 s each on 16 vCPUs (AMD EPYC), summing to 92 s.", "Together these used 1.7 vCPU-hours."]}}